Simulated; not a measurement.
{"material": "V₃Rh on AlGaSb₂(110)", "family": "metallic compounds on III–V and II–VI semiconductors", "design": {"semiconductor": "AlGaSb2", "face": "(110)", "contact": "V3Rh"}, "name": "V₃Rh on AlGaSb₂(110)", "semiconductor": "AlGaSb2", "semiconductor_face": "(110)", "contact": "V3Rh", "contact_structure": "relaxed from COD 1538188", "contact_space_group": "Pm-3n", "spin": "none, so any magnetic order is left out", "terminating_element": null, "segregated_element": null, "method": "Periodic cells of alternating semiconductor and contact, each with two interfaces and its own orientation of the contact, which takes the strain. The learned potential PET-MAD chose each cell's endings and arrangement. Our DFT code then relaxed all but the semiconductor's middle in r²SCAN (PAW, 480 eV). A barrier joins r²SCAN's Fermi level to the bulk's HSE06 band edges through the electrostatic potential in that middle, with spin–orbit coupling in the valence edge. It and the interface energy are means of the cell's two interfaces. The interface energy is against the bulk semiconductor and the strained contact, whose strain energy is the learned potential's, at the chemical potentials given, which are in the middle of any range that is left free, and against the pure element for any added atoms. That with no reservoir has each cell at the potentials that favour it least, of those that the two crystals allow with the difference between the two mixed elements held as given. A relaxation has settled once its forces are under 0.12 eV/Å and the next step promises under 0.03 eV, or once they are under 0.35 eV/Å and two steps have gained under 0.03 eV.", "check_against_measurements": {"summary": "This method failed its comparison with measurements on such contacts. Against 47 published barriers of cleanly laid contacts on III–V crystals, nearly all pure metals and two on an antimony-covered face, it was 0.30 eV off (root mean square), and 0.19 eV too low on average. The difference between two contacts on one crystal was 0.22 eV off, which is worse than the 0.17 eV of predicting none, though the difference between two semiconductors under one metal did beat that. These compounds, the ordered alloys and interface energies are unchecked. So these values are this method's, and aren't known to be a real contact's.", "properties": {}}, "notes": ["with one cell, the barrier is that of the arrangement found, and another search could give a different one", "every interface is clean and at 0 K; the search lets the outer 3 to 4 Å of each crystal mix, which for a reactive metal can take up most or all of the contact, as that may be only 11 Å thick", "the search is short and can miss the lowest arrangement, and the barriers have no image lowering or band bending", "the k-mesh is shifted to leave out the zone's centre, so states at a band's very edge aren't sampled; a negative barrier means that the Fermi level lies in the band, and its size is rough", "VASP supplied the band edges' small steps from the k-mesh to the true extrema, and the spin–orbit shift", "the two mixed elements' chemical potentials differ as the energies of formation of AlSb and GaSb do, or as nearly as the contact allows", "AlGaSb₂ is an ordered crystal, which stands for the alloy with equal parts", "a parent compound's calculated gap is 0.2 to 0.4 eV too narrow, so this crystal's is probably narrower than the real alloy's"], "electron_barrier_eV": 0.34, "hole_barrier_eV": 0.51, "hse06_band_gap_eV": 0.85, "interface_energy_J_per_m2": 0.51, "interface_energy_with_no_reservoir_J_per_m2": 0.84, "values_are": "means over the cells", "cells_without_a_result": 0, "barrier_standard_error_eV": 0.14, "barrier_standard_error_is": "from the 0.14 eV by which such a contact's cells usually scatter", "chemical_potentials_against_the_elements_eV": {"Al": -0.3, "Ga": -0.23, "Sb": -0.23, "V": -0.24, "Rh": -0.73}, "cells": [{"contact_face": "(110)", "contact_strains_percent": [6.0, 5.8], "area_angstrom2": 107.2, "formula": "Al30Ga24Rh30Sb54V72", "electron_barrier_eV": 0.34, "hole_barrier_eV": 0.51, "interface_energy_J_per_m2": 0.51, "k_mesh": [4, 2, 1], "largest_force_eV_per_angstrom": 0.07, "relaxation_settled": true, "thickest_mixed_layer_angstrom": 0.0, "contact_atoms": 102, "contact_atoms_over_3.6_angstrom_from_the_semiconductors": 66, "structure_from_the_learned_potential": {"lattice_angstrom": [[8.716, 0.0, 0.0], [0.0, 12.304, 0.0], [-0.023, 6.152, 41.989]], "species": ["Rh", "Rh", "Rh", "Rh", "Rh", "Rh", "V", "V", "V", "V", "V", "V", "V", "V", "V", "V", "V", "V", "V", "V", "V", "V", "V", "V", "Rh", "Rh", "Rh", "Rh", "Rh", "Rh", "Al", "Al", "Al", "Sb", "Sb", "Sb", "Al", "Al", "Sb", "Sb", "Sb", "Sb", "Sb", "Ga", "Ga", "Ga", "Sb", "Ga", "Sb", "Al", "Al", "Al", "Sb", "Sb", "Sb", "Al", "Ga", "Sb", "Sb", "Sb", "Ga", "Ga", "Sb", "Ga", "Sb", "Al", "Sb", "Al", "Sb", "Al", "Sb", "Al", "Ga", "Sb", "Ga", "Sb", "Ga", "Sb", "Ga", "Sb", "Sb", "Al", "Sb", "Al", "Sb", "Al", "Sb", "Al", "Ga", "Sb", "Ga", "Sb", "Ga", "Sb", "Ga", "Sb", "Sb", "Al", "Sb", "Al", "Sb", "Al", "Sb", "Al", "Ga", "Sb", "Ga", "Sb", "Ga", "Sb", "Ga", "Sb", "Sb", "Al", "Sb", "Sb", "Al", "Al", "Al", "Sb", "Ga", "Sb", "Ga", "Ga", "Ga", "Sb", "Sb", "Sb", "Sb", "Sb", "Al", "Al", "Sb", "Sb", "Sb", "Al", "Al", "Al", "Rh", "Rh", "Rh", "Rh", "Rh", "Rh", "V", "V", "V", "V", "V", "V", "V", "V", "V", "V", "V", "V", "V", "V", "V", "V", "V", "V", "Rh", "Rh", "Rh", "Rh", "Rh", "Rh", "V", "V", "V", "V", "V", "V", "V", "V", "V", "V", "V", "V", "V", "V", "V", "V", "V", "V", "Rh", "Rh", "Rh", "Rh", "Rh", "Rh", "V", "V", "V", "V", "V", "V", "V", "V", "V", "V", "V", "V", "V", "V", "V", "V", "V", "V"], "cartesian_positions_angstrom": [[6.87, 4.691, -18.936], [8.311, 8.784, -18.913], [1.059, 0.58, -18.898], [5.41, 0.573, -18.889], [2.498, 4.688, -18.862], [3.962, 8.788, -18.874], [6.113, 7.242, -18.084], [0.349, 6.232, -18.091], [3.24, 2.136, -18.066], [3.217, 11.355, -18.066], [6.124, 10.331, -18.06], [0.348, 3.158, -18.047], [6.195, 2.604, -17.344], [4.691, 4.66, -17.295], [1.793, 8.784, -17.288], [7.603, 0.597, -17.276], [0.278, 10.838, -17.273], [3.25, 6.73, -17.233], [7.587, 5.225, -16.642], [7.55, 8.242, -16.63], [1.811, 1.081, -16.587], [4.598, 0.092, -16.539], [4.705, 9.352, -16.527], [1.776, 4.21, -16.471], [1.076, 6.73, -15.755], [2.438, 10.772, -15.704], [5.38, 6.805, -15.703], [4.01, 2.59, -15.693], [8.366, 2.601, -15.642], [6.805, 10.901, -15.635], [6.103, 3.97, -15.031], [6.218, 1.261, -14.926], [3.111, 8.172, -14.851], [0.385, 9.226, -14.717], [0.226, 0.027, -14.675], [3.594, 5.108, -14.539], [1.892, 2.556, -14.333], [6.179, 8.754, -14.335], [8.633, 4.84, -14.148], [4.529, 11.073, -14.108], [2.269, 7.794, -12.13], [6.487, 1.666, -12.124], [6.462, 7.592, -11.968], [4.243, 6.072, -11.91], [0.067, 6.266, -11.881], [8.71, 0.224, -11.894], [2.239, 1.634, -11.856], [4.408, 0.082, -11.746], [8.706, 10.742, -9.908], [2.197, 9.242, -9.869], [6.558, 3.105, -9.86], [6.526, 9.201, -9.83], [0.013, 4.651, -9.78], [4.366, 4.589, -9.737], [4.37, 10.745, -9.71], [2.176, 3.125, -9.693], [8.704, 12.26, -7.667], [6.561, 1.553, -7.671], [2.171, 7.716, -7.665], [6.554, 7.708, -7.627], [4.364, 6.196, -7.601], [8.718, 6.17, -7.6], [2.162, 1.507, -7.601], [4.375, 0.033, -7.584], [8.716, 10.772, -5.448], [6.537, 9.228, -5.448], [8.716, 4.62, -5.448], [6.537, 3.076, -5.448], [4.358, 10.772, -5.448], [2.179, 9.228, -5.448], [4.358, 4.62, -5.448], [2.179, 3.076, -5.448], [8.716, 0.0, -3.269], [6.537, 7.684, -3.269], [8.716, 6.152, -3.269], [6.537, 1.532, -3.269], [4.358, 0.0, -3.269], [2.179, 7.684, -3.269], [4.358, 6.152, -3.269], [2.179, 1.532, -3.269], [8.716, 10.772, -1.09], [6.537, 9.228, -1.09], [8.716, 4.62, -1.09], [6.537, 3.076, -1.09], [4.358, 10.772, -1.09], [2.179, 9.228, -1.09], [4.358, 4.62, -1.09], [2.179, 3.076, -1.09], [8.716, 0.0, 1.09], [6.537, 7.684, 1.09], [8.716, 6.152, 1.09], [6.537, 1.532, 1.09], [4.358, 0.0, 1.09], [2.179, 7.684, 1.09], [4.358, 6.152, 1.09], [2.179, 1.532, 1.09], [8.716, 10.772, 3.269], [6.537, 9.228, 3.269], [8.716, 4.62, 3.269], [6.537, 3.076, 3.269], [4.358, 10.772, 3.269], [2.179, 9.228, 3.269], [4.358, 4.62, 3.269], [2.179, 3.076, 3.269], [8.716, 0.0, 5.448], [6.537, 7.684, 5.448], [8.716, 6.152, 5.448], [6.537, 1.532, 5.448], [4.358, 0.0, 5.448], [2.179, 7.684, 5.448], [4.358, 6.152, 5.448], [2.179, 1.532, 5.448], [-0.003, 4.558, 7.554], [6.52, 9.282, 7.546], [0.006, 10.72, 7.588], [4.349, 10.784, 7.619], [2.173, 3.041, 7.635], [2.189, 9.214, 7.658], [6.531, 3.059, 7.656], [4.345, 4.595, 7.682], [0.041, 6.217, 9.572], [6.588, 7.766, 9.691], [4.349, 6.347, 9.698], [4.411, 0.105, 9.711], [8.601, 12.232, 9.74], [2.102, 1.446, 9.789], [2.128, 7.785, 9.934], [6.608, 1.632, 9.94], [0.151, 4.899, 11.934], [4.264, 10.983, 11.981], [1.808, 2.596, 12.161], [6.241, 8.696, 12.164], [7.937, 11.257, 12.365], [4.726, 3.063, 12.544], [4.572, 6.17, 12.496], [7.455, 2.016, 12.671], [1.842, 7.413, 12.749], [1.729, 10.123, 12.862], [2.425, 4.753, 13.468], [3.992, 8.747, 13.473], [8.356, 8.736, 13.528], [1.008, 0.648, 13.535], [6.779, 4.615, 13.535], [5.423, 0.572, 13.589], [6.115, 10.353, 14.304], [0.332, 3.195, 14.356], [0.214, 6.24, 14.361], [3.171, 2.083, 14.459], [6.15, 7.228, 14.418], [3.214, 11.377, 14.474], [7.59, 0.576, 15.062], [4.618, 4.683, 15.099], [6.131, 2.631, 15.118], [3.227, 6.742, 15.103], [0.316, 10.81, 15.125], [1.823, 8.755, 15.172], [4.684, 9.309, 15.881], [1.75, 4.177, 15.89], [7.557, 5.202, 15.897], [7.583, 8.285, 15.899], [4.691, 0.077, 15.924], [1.736, 1.089, 15.921], [8.3, 2.635, 16.702], [6.839, 10.837, 16.692], [1.033, 6.723, 16.715], [5.396, 6.73, 16.727], [3.936, 2.63, 16.743], [2.491, 10.842, 16.766], [0.304, 0.073, 17.484], [3.24, 8.283, 17.5], [6.128, 4.183, 17.497], [0.287, 9.286, 17.495], [3.196, 5.19, 17.495], [6.12, 1.09, 17.502], [6.119, 8.786, 18.302], [0.297, 4.678, 18.306], [3.212, 0.584, 18.32], [7.572, 6.732, 18.306], [1.752, 2.635, 18.313], [4.672, 10.833, 18.311], [7.545, 11.33, 19.116], [1.734, 7.228, 19.122], [4.639, 3.133, 19.13], [1.788, 10.338, 19.143], [4.69, 6.236, 19.131], [7.598, 2.136, 19.122], [8.297, 8.783, 19.907], [2.482, 4.686, 19.907], [5.391, 0.584, 19.912], [3.94, 8.781, 19.911], [6.841, 4.685, 19.912], [1.034, 0.582, 19.908], [6.139, 10.338, 20.677], [0.326, 6.236, 20.689], [3.233, 2.136, 20.697], [6.096, 7.23, 20.7], [0.285, 3.134, 20.69], [3.19, 11.331, 20.705], [3.211, 6.734, 21.513], [6.108, 2.636, 21.506], [0.312, 10.835, 21.508], [4.654, 4.678, 21.511], [7.568, 0.584, 21.5], [1.76, 8.787, 21.517], [4.639, 9.289, 22.326], [7.552, 5.19, 22.326], [1.756, 1.092, 22.32], [7.601, 8.286, 22.32], [1.771, 4.183, 22.324], [4.664, 0.073, 22.337]]}, "structure_relaxed_in_r2scan": {"lattice_angstrom": [[8.716, 0.0, 0.0], [0.0, 12.304, 0.0], [-0.026, 6.151, 41.98]], "species": ["Rh", "Rh", "Rh", "Rh", "Rh", "Rh", "V", "V", "V", "V", "V", "V", "V", "V", "V", "V", "V", "V", "V", "V", "V", "V", "V", "V", "Rh", "Rh", "Rh", "Rh", "Rh", "Rh", "Al", "Al", "Al", "Sb", "Sb", "Sb", "Al", "Al", "Sb", "Sb", "Sb", "Sb", "Sb", "Ga", "Ga", "Ga", "Sb", "Ga", "Sb", "Al", "Al", "Al", "Sb", "Sb", "Sb", "Al", "Ga", "Sb", "Sb", "Sb", "Ga", "Ga", "Sb", "Ga", "Sb", "Al", "Sb", "Al", "Sb", "Al", "Sb", "Al", "Ga", "Sb", "Ga", "Sb", "Ga", "Sb", "Ga", "Sb", "Sb", "Al", "Sb", "Al", "Sb", "Al", "Sb", "Al", "Ga", "Sb", "Ga", "Sb", "Ga", "Sb", "Ga", "Sb", "Sb", "Al", "Sb", "Al", "Sb", "Al", "Sb", "Al", "Ga", "Sb", "Ga", "Sb", "Ga", "Sb", "Ga", "Sb", "Sb", "Al", "Sb", "Sb", "Al", "Al", "Al", "Sb", "Ga", "Sb", "Ga", "Ga", "Ga", "Sb", "Sb", "Sb", "Sb", "Sb", "Al", "Al", "Sb", "Sb", "Sb", "Al", "Al", "Al", "Rh", "Rh", "Rh", "Rh", "Rh", "Rh", "V", "V", "V", "V", "V", "V", "V", "V", "V", "V", "V", "V", "V", "V", "V", "V", "V", "V", "Rh", "Rh", "Rh", "Rh", "Rh", "Rh", "V", "V", "V", "V", "V", "V", "V", "V", "V", "V", "V", "V", "V", "V", "V", "V", "V", "V", "Rh", "Rh", "Rh", "Rh", "Rh", "Rh", "V", "V", "V", "V", "V", "V", "V", "V", "V", "V", "V", "V", "V", "V", "V", "V", "V", "V"], "cartesian_positions_angstrom": [[6.869, 4.685, -18.908], [8.331, 8.797, -18.887], [1.045, 0.576, -18.876], [5.425, 0.595, -18.864], [2.525, 4.688, -18.852], [3.952, 8.773, -18.852], [6.125, 7.226, -18.118], [0.352, 6.239, -18.121], [3.253, 2.141, -18.08], [3.221, 11.348, -18.08], [6.14, 10.342, -18.062], [0.326, 3.156, -18.07], [6.197, 2.62, -17.294], [4.7, 4.668, -17.262], [1.787, 8.747, -17.228], [7.598, 0.594, -17.22], [0.282, 10.816, -17.222], [3.264, 6.726, -17.204], [7.629, 5.234, -16.629], [7.57, 8.212, -16.619], [1.82, 1.069, -16.605], [4.62, 0.108, -16.548], [4.688, 9.344, -16.554], [1.779, 4.213, -16.518], [1.068, 6.668, -15.745], [2.478, 10.791, -15.73], [5.432, 6.799, -15.722], [4.013, 2.628, -15.669], [8.382, 2.601, -15.65], [6.809, 10.87, -15.644], [6.105, 4.024, -15.015], [6.213, 1.286, -14.899], [3.134, 8.206, -14.834], [0.385, 9.18, -14.69], [0.264, -0.003, -14.692], [3.539, 5.17, -14.588], [1.885, 2.527, -14.342], [6.175, 8.754, -14.344], [8.629, 4.82, -14.121], [4.553, 11.107, -14.127], [2.285, 7.797, -12.13], [6.48, 1.664, -12.107], [6.477, 7.597, -11.965], [4.262, 6.07, -11.946], [0.086, 6.275, -11.866], [8.702, 0.202, -11.93], [2.236, 1.61, -11.862], [4.406, 0.07, -11.755], [8.7, 10.75, -9.908], [2.191, 9.241, -9.868], [6.562, 3.109, -9.849], [6.526, 9.192, -9.821], [0.019, 4.658, -9.766], [4.365, 4.594, -9.756], [4.37, 10.746, -9.712], [2.179, 3.115, -9.704], [8.705, 12.258, -7.672], [6.562, 1.543, -7.662], [2.173, 7.705, -7.658], [6.548, 7.693, -7.617], [4.362, 6.183, -7.617], [8.719, 6.171, -7.594], [2.163, 1.5, -7.599], [4.375, 0.027, -7.592], [8.716, 10.772, -5.448], [6.537, 9.228, -5.448], [8.716, 4.62, -5.448], [6.537, 3.076, -5.448], [4.358, 10.772, -5.448], [2.179, 9.228, -5.448], [4.358, 4.62, -5.448], [2.179, 3.076, -5.448], [8.716, 0.0, -3.269], [6.537, 7.684, -3.269], [8.716, 6.152, -3.269], [6.537, 1.532, -3.269], [4.358, 0.0, -3.269], [2.179, 7.684, -3.269], [4.358, 6.152, -3.269], [2.179, 1.532, -3.269], [8.716, 10.772, -1.09], [6.537, 9.228, -1.09], [8.716, 4.62, -1.09], [6.537, 3.076, -1.09], [4.358, 10.772, -1.09], [2.179, 9.228, -1.09], [4.358, 4.62, -1.09], [2.179, 3.076, -1.09], [8.716, 0.0, 1.09], [6.537, 7.684, 1.09], [8.716, 6.152, 1.09], [6.537, 1.532, 1.09], [4.358, 0.0, 1.09], [2.179, 7.684, 1.09], [4.358, 6.152, 1.09], [2.179, 1.532, 1.09], [8.716, 10.772, 3.269], [6.537, 9.228, 3.269], [8.716, 4.62, 3.269], [6.537, 3.076, 3.269], [4.358, 10.772, 3.269], [2.179, 9.228, 3.269], [4.358, 4.62, 3.269], [2.179, 3.076, 3.269], [8.716, 0.0, 5.448], [6.537, 7.684, 5.448], [8.716, 6.152, 5.448], [6.537, 1.532, 5.448], [4.358, 0.0, 5.448], [2.179, 7.684, 5.448], [4.358, 6.152, 5.448], [2.179, 1.532, 5.448], [-0.001, 4.572, 7.555], [6.531, 9.276, 7.564], [0.007, 10.74, 7.599], [4.36, 10.796, 7.613], [2.173, 3.044, 7.64], [2.192, 9.232, 7.656], [6.528, 3.071, 7.664], [4.339, 4.615, 7.689], [0.034, 6.212, 9.587], [6.58, 7.749, 9.702], [4.331, 6.334, 9.747], [4.426, 0.121, 9.703], [8.612, 12.234, 9.778], [2.109, 1.457, 9.793], [2.112, 7.8, 9.926], [6.624, 1.647, 9.947], [0.171, 4.95, 11.961], [4.246, 10.969, 11.955], [1.797, 2.6, 12.177], [6.221, 8.672, 12.177], [7.872, 11.323, 12.419], [4.72, 3.022, 12.524], [4.599, 6.143, 12.521], [7.469, 2.051, 12.664], [1.832, 7.437, 12.728], [1.722, 10.176, 12.849], [2.426, 4.717, 13.479], [4.0, 8.749, 13.482], [8.349, 8.778, 13.501], [1.051, 0.645, 13.556], [6.812, 4.635, 13.563], [5.405, 0.513, 13.577], [6.113, 10.361, 14.352], [0.307, 3.188, 14.386], [0.238, 6.26, 14.378], [3.187, 2.058, 14.453], [6.153, 7.216, 14.438], [3.248, 11.384, 14.463], [7.598, 0.572, 15.038], [4.616, 4.661, 15.054], [6.121, 2.593, 15.061], [3.215, 6.743, 15.052], [0.317, 10.819, 15.095], [1.814, 8.77, 15.127], [4.659, 9.306, 15.903], [1.757, 4.187, 15.896], [7.556, 5.194, 15.914], [7.586, 8.291, 15.913], [4.686, 0.085, 15.955], [1.742, 1.071, 15.953], [8.284, 2.619, 16.685], [6.859, 10.838, 16.685], [1.042, 6.745, 16.696], [5.377, 6.727, 16.709], [3.949, 2.643, 16.72], [2.486, 10.835, 16.742], [0.306, 0.069, 17.479], [3.221, 8.276, 17.486], [6.118, 4.167, 17.479], [0.295, 9.299, 17.485], [3.213, 5.201, 17.481], [6.136, 1.1, 17.485], [6.124, 8.782, 18.294], [0.3, 4.681, 18.294], [3.222, 0.582, 18.323], [7.573, 6.736, 18.306], [1.766, 2.638, 18.308], [4.678, 10.828, 18.314], [7.552, 11.327, 19.132], [1.74, 7.224, 19.13], [4.648, 3.14, 19.14], [1.779, 10.335, 19.147], [4.684, 6.233, 19.134], [7.601, 2.139, 19.13], [8.302, 8.779, 19.904], [2.486, 4.682, 19.907], [5.399, 0.585, 19.909], [3.944, 8.778, 19.909], [6.844, 4.682, 19.907], [1.041, 0.584, 19.905], [6.136, 10.336, 20.667], [0.325, 6.234, 20.679], [3.242, 2.139, 20.684], [6.098, 7.224, 20.684], [0.29, 3.141, 20.674], [3.194, 11.327, 20.682], [3.214, 6.737, 21.507], [6.124, 2.639, 21.506], [0.319, 10.829, 21.5], [4.658, 4.681, 21.52], [7.579, 0.582, 21.49], [1.765, 8.782, 21.519], [4.652, 9.3, 22.329], [7.571, 5.202, 22.333], [1.777, 1.101, 22.329], [7.579, 8.276, 22.328], [1.759, 4.168, 22.335], [4.665, 0.069, 22.335]]}}], "notes_on_the_results": {"notes": ["the search could add or remove atoms at the chemical potentials given, as if from a reservoir, and the interface energy includes what that gained; had the two crystals been their only source, with pure elements left over or the alloy's proportions shifted, the same cells would give 0.84 J/m², or less if those elements reacted in turn"]}, "run_times": ["structure search with the learned potential PET-MAD (210 atoms): 1,057 s on 16 vCPUs (AMD EPYC).", "r²SCAN relaxation in our DFT code (210 atoms): 223 s on 60 vCPUs (AMD EPYC).", "r²SCAN single point in our DFT code (210 atoms): 1,033 s on 60 vCPUs (Intel Xeon)."]}